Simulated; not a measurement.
{"formula": "Li5La5Si4N12", "space_group": "P-4b2", "property": "refractive index and optical absorption", "method": {"name": "r²SCAN by independent particles, moved to HSE06's gap, without excitons, local fields, phonons or spin–orbit coupling", "program": "dft", "known_error": "In our tests on 54 crystals with direct gaps over 1.2 eV, it missed the refractive index measured below the gap by 3% on average, while Abbe numbers were about a quarter too high, and absorption near the edge was often only half the measured."}, "notes": ["r²SCAN misplaces the f levels of La, so the transitions from or to them are unreliable.", "The onsets share the error of HSE06's gap. In our tests on 150 semiconductors to which it gave 1 to 4 eV, HSE06 missed the measured gap by 0.3 eV on average, and was up to about 1 eV too narrow in ionic ones.", "The remaining notes are on the crystal's structure and ground state.", "The gap in r²SCAN is typically 20 to 30% too narrow, by our tests."], "values": {"refractive_index_at_long_wavelengths": 2.3, "electronic_permittivity": 5.31, "refractive_index_at_589_nm": 2.4, "refractive_index_at_589_nm_by_polarisation": {"across c": 2.41, "along c": 2.38}, "birefringence_at_long_wavelengths": 0.026, "birefringence_at_589_nm": 0.034, "abbe_number": 19, "onset_of_direct_absorption_at_1_per_μm_eV": 3.72, "onset_above_band_gap_eV": 0.19, "onset_of_direct_absorption_at_10_per_μm_eV": 4.13, "direct_absorption_at_589_nm_per_μm": 0, "efficiency_of_an_ideal_solar_cell_0.5_μm_thick_by_direct_absorption_percent": 0.6}, "structure": {"cell": {"a": 11.043, "c": 5.586}, "sites": [["Li", "2c", 0, 0.5, 0], ["Li", "8i", 0.1153, 0.293, 0.1443], ["La", "2d", 0, 0.5, 0.5], ["La", "8i", 0.1178, 0.8773, 0.2672], ["Si", "8i", 0.1105, 0.7323, 0.7628], ["N", "4g", 0.2128, 0.7128, 0], ["N", "4h", 0.1722, 0.6722, 0.5], ["N", "8i", 0.0301, 0.3325, 0.8051], ["N", "8i", 0.1062, 0.8909, 0.734]], "relaxed_in": "r²SCAN", "starting_structure": "a calculated one from the Materials Project"}, "ground_state": {"method": "r²SCAN", "program": "dft", "energy_above_hull_meV_per_atom": 0, "magnetic_order": "none"}, "notes_on_the_results": {"notes": ["Every transition is moved up by 0.66 eV, which makes the least direct gap 3.58 eV, as in HSE06. The band gap in HSE06 is 3.54 eV, and without phonons nothing is absorbed between the two.", "The transition across r²SCAN's least direct gap, at M, is weak: its Kane energy 2|p|²/m is 0.03 eV, as a mean over polarisations (0.04 across c and 0.00 along c). Several states lie at each end, and the Kane energy is summed over those at one end. The first transition at that point whose mean Kane energy is 1 eV or more lies 0.32 eV higher.", "Some polarisation reaches 1 per μm at 3.68 eV, and at 3.92 eV all of them do, a spread of 0.24 eV. By axis, it is first reached at 3.68 eV across c and 3.92 eV along c.", "Up to 11 eV, the mean ε₂, smoothed by 0.1 eV, has peaks of 7.0 at 5.7 eV and 5.9 at 8.4 eV."]}, "run_times": {"this_property": ["HSE06 single point with band energies (52 atoms, 12 k-points, bands at 4 k-points): 47 s on 32 vCPUs (AMD EPYC).", "r²SCAN single point with independent-particle optics (52 atoms, 24 k-points, 12-point k-mesh for the optics, 415 bands, k·p interpolation between the k-points): 4.3 min on 4 vCPUs (AMD EPYC).", "r²SCAN single point with independent-particle optics (52 atoms, 24 k-points, 1 k-point for the optics, 199 empty bands): 2.1 min on 4 vCPUs (AMD EPYC).", "Together these used 51 vCPU-minutes."]}}